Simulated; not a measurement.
{"formula": "Ra2SrV2O8", "space_group": "R3m", "property": "spin–orbit splittings at the band edges", "method": {"name": "r²SCAN with spin–orbit coupling", "program": "dft", "known_error": "In our tests on 11 semiconductors with no atom heavier than tellurium, r²SCAN's split-off energies were typically 5% under the measured ones (in Carrier and Wei, arXiv:cond-mat/0403409), while its gaps are usually too narrow, and its spin splittings have had only one test against measurement (Sakano et al., arXiv:1205.3005)."}, "notes": ["The bands, and so the gap, were made self-consistent with spin–orbit coupling, with no atom moved.", "Coordinates of k are in the reciprocal axes of the conventional cell.", "The remaining notes are on the crystal's structure and ground state.", "Nearly all the compounds of Ra from which the hull is built are copies of like elements' compounds, so a missing competing phase is likelier than usual.", "In our tests on thirteen oxides of pentavalent V, the gap in r²SCAN was from 13% narrower than the measured one to 30% wider, and more often wider."], "values": {"r²SCAN_gap_without_the_coupling_eV": 4.15, "r²SCAN_gap_with_the_coupling_eV": 4.12, "valence_top_at": "near k = (0.29, 0.35, 1)", "conduction_bottom_at": "zone-boundary point k = (0.5, 0, 0.5)", "valence_spin_splitting_meV": 9, "conduction_spin_splitting_meV": 0, "conduction_spin_splitting_coefficient_α_eV_Å": "under 0.05"}, "structure": {"cell": {"a": 5.81, "c": 21.346}, "sites": [["Ra", "3a", 0, 0, 0], ["Ra", "3a", 0, 0, 0.205], ["Sr", "3a", 0, 0, 0.4123], ["V", "3a", 0, 0, 0.6136], ["V", "3a", 0, 0, 0.7953], ["O", "3a", 0, 0, 0.5331], ["O", "3a", 0, 0, 0.8746], ["O", "9b", 0.1609, 0.8391, 0.7692], ["O", "9b", 0.1738, 0.8262, 0.3087]], "relaxed_in": "r²SCAN", "starting_structure": "a guess, made by putting other elements into another crystal's structure, with its cell estimated from like compounds, by learned potentials and a fit to DFT's volumes"}, "ground_state": {"method": "r²SCAN", "program": "dft", "energy_above_hull_meV_per_atom": 24, "magnetic_order": "none"}, "notes_on_the_results": {"notes": ["Without the coupling, neither edge is a threefold level that lies clear of the other bands, so no split-off energy is given.", "Spins at the valence edge: the band's two branches lie 9.0 meV apart. The edge is a valley away from the k-points at which time reversal makes them meet, so it has no linear coefficient.", "Spins at the conduction edge: the band's two branches lie within 1 meV of each other. Near the zone-boundary point k = (0.5, 0, 0.5) they have no splitting that is linear in k, or one with a coefficient under 0.05 eV Å. The fit gives about 0.018, which is too small to be resolved here."]}, "run_times": {"this_property": ["r²SCAN+SOC single point with band energies (13 atoms, 4×4×4 k-mesh, with a search for the band edges over many further k-points): 93 s on 16 vCPUs (AMD EPYC)."]}}